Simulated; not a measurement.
{"formula": "Ba2SiO4", "space_group": "Pnma", "property": "the gap in a hybrid that is tuned to an exact condition in this crystal", "method": {"name": "an optimally tuned hybrid, starting from the crystal as relaxed in r²SCAN", "program": "Our DFT code; Quantum ESPRESSO 7.5 and the patched development version 8.0dev_s227 for the tuning; Wannier90 4.0.3", "run_in": "an optimally tuned hybrid with spin–orbit coupling", "in_general": "It is a PBE-based variant of Wing et al.'s hybrid (arXiv:2012.03278). Exact exchange has a share 1/ε∞ at long range. At short range it is tuned until removing an electron from a valence Wannier function costs its level's depth. Elements beyond Ni bring spin–orbit coupling. On 16 simple solids' measured cells, ours missed measured gaps by 0.13 eV on average, 0.4 at worst, allowing for omitted zero-point motion. Quantum ESPRESSO gives the energies, Wannier90 the function, pydefect the images' term and our DFT code the bands. Our own scripts find the share and the function's level and spread, and take spin–orbit coupling and off-mesh edges from a simpler hybrid.", "caveats": ["With r²SCAN's permittivity in place of a hybrid's, this version's gaps lay 0.1 eV under the published method's on average in 16 solids, and 0.3 eV under at most."]}, "notes": ["The crystal as relaxed in r²SCAN was calculated, with no atom moved, in a hybrid based on PBE whose share of exact exchange changes smoothly with the distance between electrons, from one value to another, and is half-way at 1.3 Å. That distance, set by a range parameter of 0.2 per bohr, is held fixed. Quantum ESPRESSO and Wannier90 tuned the share, and our DFT code gave the bands.", "The share at short range was tuned on a Wannier function of the topmost isolated valence bands (11 per formula unit), the one whose mean level was highest in a first trial. Its centre is at O, and its spread is 1.23 Å².", "This is the gap of a rigid lattice. Zero-point motion narrows MgO's by 0.5 eV and LiF's by 1.2 (Miglio et al., arXiv:2011.12765; Engel et al., arXiv:2205.04265)."], "structure": {"cell": {"a": 7.521, "b": 5.802, "c": 10.257}, "sites": [["Ba", "4c", 0.0086, 0.25, 0.1943], ["Ba", "4c", 0.3389, 0.25, 0.9155], ["Si", "4c", 0.272, 0.25, 0.5794], ["O", "4c", 0.194, 0.25, 0.4291], ["O", "4c", 0.4886, 0.25, 0.584], ["O", "8d", 0.1929, 0.0189, 0.6499]], "relaxed_in": "r²SCAN", "starting_structure": "a calculated one from the Materials Project"}, "values": {"band_gap_by_the_optimally_tuned_hybrid_in_eV": 7.69, "excess_of_the_least_direct_gap_over_the_band_gap_by_the_optimally_tuned_hybrid_in_eV": 0, "tuned_share_of_exact_exchange_at_short_range_in_%": 31, "spread_of_the_Wannier_function_that_it's_tuned_on_in_Å²": 1.23}, "notes_on_the_results": {"notes": ["At long range the share is 29.9%, the inverse of the electronic permittivity, which by perturbation theory in r²SCAN is 3.35, the mean of the principal values 3.31, 3.31 and 3.42.", "In exact theory, taking an electron out of the highest filled level costs just that level's depth. A solid's bands are too spread out to show whether a hybrid obeys this, so it is asked of the function. In a cell of 56 atoms, with 0.64 eV added for the hole's periodic images, taking the electron out cost 0.12 eV more than the depth at a share of 28%, and 0.04 eV less than the depth at a share of 32%. A straight line through those gives the tuned share, 31.0%. An error of a tenth in the images' term would move that by 1.6 points.", "Band gap in the tuned hybrid, with spin–orbit coupling: 7.69 eV, direct, at Γ. Without the coupling the band gap is 7.68 eV. The change that the coupling makes was found on a coarser k-mesh."]}, "run_times": {"this_calculation": ["Our DFT code, r²SCAN DFPT permittivity and Born charges with their ground state (28 atoms, 24 k-points, 32-point k-mesh for the field's response in a reduced basis): 4.6 min on 16 vCPUs (AMD EPYC).", "pydefect, image-charge correction: 2 s on 4 vCPUs (Intel Xeon).", "Our DFT code, PBE-based global hybrid single point with band energies, 2 runs (28 atoms, bands at 7 k-points): 2.0 min (12 k-points) and 3.3 min (18 k-points) on 16 vCPUs.", "Our DFT code, range-separated hybrid single point, 2 runs (28 atoms): 47 s (12 k-points) and 61 s (18 k-points) on 16 vCPUs.", "Our DFT code, r²SCAN+SOC single point with band energies (28 atoms, 18 k-points, with a search for the band edges over many further k-points): 21 min on 16 vCPUs (Intel Xeon).", "Our DFT code, PBE-based global hybrid+SOC single point (28 atoms, 12 k-points): 23 min on 16 vCPUs (Intel Xeon)."]}}